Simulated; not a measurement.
{"material": "amorphous SiO₂/largely crystalline HfO₂ with an oxide layer of 75% Sr and 25% Lu", "family": "dipole layers between amorphous silica and largely crystalline hafnia", "design": {"dopant": "Sr", "codopant": "Lu", "share": 25}, "added_cations_1e14_per_cm2": {"Lu": 1.81, "Sr": 5.44}, "method": "Learned potentials made this structure. NEP89 quenched the two films, and PET-MAD relaxed them, and then, with every mass set to 25 u, melted the middle of the stack at 5000 K, held it at 3200 K for 4.5 ps, cooled it to 1400 K in 9 ps and then to 100 K, and relaxed it. r²SCAN at 500 eV (PAW, Γ point, dipole correction) then relaxed it for up to 12 steps, towards 0.12 eV/Å. Atoms tagged 0 stayed where the potentials put them, and those tagged 2 moved as one body. The undoped stacks' and crystalline oxides' values were calculated beforehand in the DFT code, with the same PAW files. A threshold shift is the vacuum step of a blank, which is the same stack with a layer of HfO₂, less this stack's.", "check_against_measurements": "This method missed its check: for six elements, differences between mean shifts were 0.32 V off, where 0.25 was allowed and predicting no change gives 0.44. That supports a large change's direction, and not its size. The other quantities are unchecked. No measured shift was compared for Lu. Measured with Sr alone, in other stacks: the most negative of five caps of unknown dose (Kirsch et al., Applied Physics Letters, 2008), whose shifts were 0.25 to 0.6 V in size (Sivasubramani et al., VLSI Symposium 2007).", "limits": "There is no silicon channel, gate metal or fixed charge, and the layer was put at the interface by hand. The potentials have no explicit long-range electrostatics. PET-MAD's energies favour large dipoles more than r²SCAN's do, so it probably exaggerates differences between layers. The slab's free faces can set its gap. The melt's height is fixed by an assumed volume for each oxide, which the added thickness mostly repeats.", "note": "This is one small glass. Its step scatters from glass to glass by 0.6 to 1.2 V, depending on the layer, so only the mean of many is a prediction. A state's shares are as the DFT code divides it among the atoms, and another division would give other shares.", "zero_of_the_shifts": "The blank only adds HfO₂ to HfO₂, which should shift nothing, yet its vacuum step lies 0.26 ± 0.05 V from that of the stack with no layer, for an unknown cause. So the zero of these shifts is unsure by about that much, and those from the blank were mostly more negative than the measured ones.", "threshold_shift_of_all_cells_V": {"mean": -1.041, "standard_error": 0.085, "cells": 128, "mean_from_the_stack_with_no_layer": -0.776}, "r2SCAN": {"vacuum_step_hafnia_less_silica_eV": -1.704, "slab_gap_eV": 3.566, "highest_filled_state_shares": {"O": 0.95, "Si": 0.04, "Hf": 0.0, "Sr": 0.01, "Lu": 0.0}, "lowest_empty_state_shares": {"O": 0.39, "Si": 0.0, "Hf": 0.6, "Sr": 0.0, "Lu": 0.0}, "threshold_shift_V": 0.211, "largest_force_left_eV_per_angstrom": 0.072, "dopants": {"Lu": {"effective_coordination_number": 5.48, "oxygen_bond_angstrom": 2.21, "share_of_its_oxygens_on_Si": 0.42, "share_of_its_oxygens_on_Hf": 0.58}, "Sr": {"effective_coordination_number": 5.07, "oxygen_bond_angstrom": 2.522, "share_of_its_oxygens_on_Si": 0.52, "share_of_its_oxygens_on_Hf": 0.56}}, "Si_O_Si_bridges": 42, "oxygens_on_one_Si": 13, "O_O_bonds": 0}, "HSE06_on_that_structure": {"vacuum_step_hafnia_less_silica_eV": -1.876, "slab_gap_eV": 4.62}, "structure_from_the_learned_potentials": {"cell_angstrom": [10.5, 10.5, 29.0], "elements": "O Si Si O O Si Si O O Si O O Si O O O O O Si O O O O O O O O O Si O O Si O O O Si Si O O O Si O O O Si O O Si O O Si Si Si O Si O O O O Si O O Si Si Si O Si Si O O O O Hf Hf O Hf Hf O O O Hf Hf O O O O O O O O O O Hf O O O Hf Hf Hf O O O O O O Hf O Hf O O O O O O O O O Hf Hf Hf O O O Hf O O O Hf O O Hf Hf Hf O O Hf O O Hf O O Hf O Hf O O O O Sr Sr Sr O O Sr Sr O O Lu Sr Lu O", "tags": "10001011111010010011000010101010111011110000100001011100011010100010011012111211221212221212222112122111222112121122222121111112121121222211112211111111111111111", "positions_angstrom": [[10.271, 0.028, 9.923], [2.773, 7.508, 6.031], [5.548, 6.995, 6.836], [3.584, 1.217, 7.776], [2.747, 1.134, 10.28], [3.217, 6.475, 8.542], [0.033, 6.476, 10.112], [1.156, 5.508, 10.889], [4.726, 10.1, 9.763], [6.233, 9.669, 10.445], [8.231, 2.406, 9.359], [2.497, 7.604, 7.631], [2.241, 1.906, 11.623], [8.548, 8.969, 5.874], [0.393, 4.509, 6.61], [0.797, 9.583, 12.112], [6.854, 7.806, 7.347], [10.115, 5.268, 8.973], [4.07, 1.027, 9.315], [2.258, 3.53, 11.553], [9.142, 8.653, 8.444], [6.147, 5.694, 6.074], [2.276, 0.732, 5.644], [8.913, 0.657, 7.411], [3.095, 6.677, 10.14], [10.33, 0.14, 5.266], [0.591, 1.702, 11.713], [8.212, 4.478, 7.317], [10.346, 0.215, 11.563], [4.796, 1.503, 5.494], [9.42, 6.86, 11.179], [2.027, 4.667, 6.564], [6.24, 8.108, 10.656], [8.899, 0.251, 12.324], [5.113, 2.177, 9.748], [0.05, 9.358, 8.864], [5.326, 3.764, 9.516], [2.993, 1.351, 12.925], [6.29, 10.318, 11.96], [2.664, 5.74, 15.28], [6.69, 4.342, 6.774], [7.545, 0.778, 5.15], [4.416, 7.71, 5.879], [2.776, 3.269, 6.154], [7.352, 0.824, 12.713], [5.593, 3.934, 7.917], [2.401, 5.958, 5.596], [9.656, 5.201, 7.426], [9.346, 6.672, 6.815], [6.66, 4.242, 10.34], [8.824, 0.057, 5.879], [2.814, 5.167, 11.034], [8.154, 6.126, 15.97], [0.697, 7.945, 9.57], [1.202, 10.078, 5.971], [2.55, 5.073, 8.052], [4.798, 6.534, 8.196], [8.984, 4.02, 11.5], [4.084, 4.494, 10.19], [6.364, 1.635, 5.907], [7.206, 2.204, 11.86], [6.475, 1.238, 7.489], [7.865, 3.168, 10.77], [3.366, 1.736, 6.261], [7.773, 1.135, 8.473], [0.888, 9.844, 7.562], [2.329, 6.212, 13.758], [8.456, 7.984, 7.139], [6.737, 3.186, 5.662], [3.293, 5.623, 12.542], [7.326, 10.46, 9.516], [1.851, 8.677, 5.378], [4.336, 2.999, 19.781], [4.569, 2.234, 23.424], [7.057, 1.035, 14.253], [8.084, 3.946, 19.677], [10.022, 6.196, 18.252], [2.818, 1.086, 23.848], [2.034, 2.528, 16.949], [4.638, 1.07, 18.944], [2.816, 10.152, 22.321], [6.321, 10.15, 22.319], [1.005, 10.268, 18.076], [4.568, 3.487, 21.842], [8.203, 9.156, 18.344], [6.321, 8.778, 23.789], [9.819, 8.776, 23.8], [8.08, 8.739, 21.837], [3.415, 0.572, 15.965], [2.816, 6.338, 23.849], [6.56, 9.984, 20.223], [4.569, 0.763, 22.033], [9.816, 4.897, 22.325], [8.068, 6.015, 22.029], [6.32, 1.085, 23.847], [2.746, 9.756, 20.21], [7.803, 8.03, 19.827], [4.568, 7.485, 23.421], [2.643, 2.05, 14.841], [1.06, 8.739, 21.837], [8.071, 3.489, 21.84], [0.387, 9.261, 15.332], [1.103, 4.81, 18.015], [7.198, 2.538, 18.643], [1.068, 0.766, 22.032], [2.815, 4.898, 22.327], [4.567, 6.012, 22.034], [1.052, 3.542, 19.674], [9.034, 4.921, 16.752], [6.32, 3.527, 23.795], [7.919, 5.97, 18.988], [8.071, 0.766, 22.029], [6.632, 6.019, 16.61], [2.503, 7.806, 13.697], [1.067, 3.488, 21.845], [2.814, 8.778, 23.789], [6.318, 6.337, 23.848], [8.071, 2.233, 23.423], [6.318, 4.899, 22.324], [3.01, 4.544, 16.84], [4.57, 8.737, 21.837], [6.107, 4.555, 20.138], [9.948, 4.866, 20.168], [9.922, 9.355, 16.931], [9.809, 7.498, 19.9], [9.88, 10.158, 20.255], [5.773, 7.592, 19.366], [8.07, 7.485, 23.42], [9.778, 2.548, 19.225], [9.814, 3.525, 23.799], [0.849, 8.944, 19.706], [2.792, 0.736, 17.918], [1.065, 7.486, 23.422], [2.887, 4.48, 20.226], [9.815, 6.333, 23.85], [9.819, 10.147, 22.323], [9.818, 1.082, 23.85], [1.066, 6.014, 22.034], [4.694, 9.41, 19.599], [9.042, 0.657, 16.995], [3.849, 9.358, 17.87], [5.653, 5.828, 18.312], [2.818, 3.528, 23.8], [1.068, 2.232, 23.427], [0.878, 2.875, 14.355], [2.458, 2.086, 19.541], [3.975, 3.372, 15.376], [0.803, 7.783, 17.955], [5.875, 1.79, 16.21], [10.13, 7.937, 13.491], [2.675, 8.207, 16.142], [8.172, 6.284, 14.374], [9.071, 7.355, 16.671], [3.015, 8.84, 11.576], [7.242, 6.295, 11.842], [3.857, 6.239, 17.605], [0.783, 5.774, 13.541], [0.288, 3.99, 12.568], [10.088, 2.754, 16.438], [8.396, 0.765, 19.029], [4.646, 3.864, 18.01]]}, "structure_after_r2SCAN": {"cell_angstrom": [10.5, 10.5, 29.0], "elements": "O Si Si O O Si Si O O Si O O Si O O O O O Si O O O O O O O O O Si O O Si O O O Si Si O O O Si O O O Si O O Si O O Si Si Si O Si O O O O Si O O Si Si Si O Si Si O O O O Hf Hf O Hf Hf O O O Hf Hf O O O O O O O O O O Hf O O O Hf Hf Hf O O O O O O Hf O Hf O O O O O O O O O Hf Hf Hf O O O Hf O O O Hf O O Hf Hf Hf O O Hf O O Hf O O Hf O Hf O O O O Sr Sr Sr O O Sr Sr O O Lu Sr Lu O", "tags": "10001011111010010011000010101010111011110000100001011100011010100010011012111211221212221212222112122111222112121122222121111112121121222211112211111111111111111", "positions_angstrom": [[10.261, 0.067, 9.871], [2.773, 7.508, 6.031], [5.548, 6.995, 6.836], [3.584, 1.217, 7.776], [2.73, 1.086, 10.218], [3.217, 6.475, 8.542], [0.041, 6.492, 10.079], [1.177, 5.559, 10.858], [4.766, 10.111, 9.729], [6.263, 9.666, 10.431], [8.248, 2.423, 9.321], [2.497, 7.604, 7.631], [2.24, 1.933, 11.523], [8.548, 8.969, 5.874], [0.393, 4.509, 6.61], [0.841, 9.627, 12.01], [6.854, 7.806, 7.347], [10.115, 5.268, 8.973], [4.088, 1.03, 9.298], [2.239, 3.545, 11.36], [9.142, 8.653, 8.444], [6.147, 5.694, 6.074], [2.276, 0.732, 5.644], [8.913, 0.657, 7.411], [3.105, 6.698, 10.129], [10.33, 0.14, 5.266], [0.599, 1.736, 11.668], [8.212, 4.478, 7.317], [10.367, 0.252, 11.506], [4.796, 1.503, 5.494], [9.437, 6.883, 11.145], [2.027, 4.667, 6.564], [6.275, 8.105, 10.605], [8.927, 0.258, 12.267], [5.1, 2.19, 9.764], [0.05, 9.358, 8.864], [5.34, 3.767, 9.505], [3.087, 1.458, 12.792], [6.322, 10.305, 11.948], [2.849, 5.988, 15.14], [6.69, 4.342, 6.774], [7.545, 0.778, 5.15], [4.416, 7.71, 5.879], [2.776, 3.269, 6.154], [7.392, 0.829, 12.657], [5.593, 3.934, 7.917], [2.401, 5.958, 5.596], [9.656, 5.201, 7.426], [9.346, 6.672, 6.815], [6.674, 4.247, 10.314], [8.824, 0.057, 5.879], [2.837, 5.168, 10.967], [8.413, 6.212, 15.741], [0.716, 7.959, 9.552], [1.202, 10.078, 5.971], [2.55, 5.073, 8.052], [4.798, 6.534, 8.196], [8.987, 4.043, 11.456], [4.11, 4.54, 10.121], [6.364, 1.635, 5.907], [7.216, 2.196, 11.792], [6.475, 1.238, 7.489], [7.879, 3.179, 10.729], [3.366, 1.736, 6.261], [7.773, 1.135, 8.473], [0.888, 9.844, 7.562], [2.436, 6.301, 13.609], [8.456, 7.984, 7.139], [6.737, 3.186, 5.662], [3.346, 5.526, 12.483], [7.354, 10.473, 9.523], [1.851, 8.677, 5.378], [4.667, 3.218, 19.458], [4.904, 2.498, 23.055], [7.146, 1.085, 14.194], [8.423, 4.173, 19.276], [10.346, 6.417, 17.952], [3.153, 1.35, 23.479], [2.29, 2.752, 16.818], [4.972, 1.317, 18.572], [3.151, 10.415, 21.952], [6.657, 10.414, 21.95], [1.289, 10.461, 17.736], [4.904, 3.751, 21.473], [8.521, 9.281, 18.003], [6.656, 9.041, 23.42], [10.154, 9.04, 23.431], [8.415, 9.003, 21.468], [3.574, 0.755, 15.73], [3.152, 6.602, 23.48], [6.908, 10.262, 19.852], [4.904, 1.026, 21.664], [10.152, 5.16, 21.956], [8.404, 6.279, 21.66], [6.655, 1.349, 23.478], [3.068, 10.026, 19.823], [8.137, 8.21, 19.515], [4.904, 7.748, 23.052], [2.85, 2.258, 14.653], [1.396, 9.002, 21.468], [8.406, 3.753, 21.471], [0.648, 9.454, 15.003], [1.4, 5.053, 17.707], [7.509, 2.74, 18.302], [1.403, 1.03, 21.663], [3.151, 5.162, 21.958], [4.903, 6.276, 21.665], [1.38, 3.723, 19.315], [9.228, 5.03, 16.629], [6.656, 3.79, 23.426], [8.23, 6.244, 18.698], [8.406, 1.029, 21.66], [6.888, 6.24, 16.346], [2.646, 7.873, 13.407], [1.403, 3.751, 21.476], [3.15, 9.042, 23.42], [6.654, 6.601, 23.479], [8.406, 2.496, 23.054], [6.654, 5.163, 21.955], [3.287, 4.788, 16.634], [4.905, 9.001, 21.468], [6.45, 4.783, 19.798], [10.282, 5.086, 19.804], [10.205, 9.528, 16.602], [10.162, 7.709, 19.606], [10.206, 10.386, 19.894], [6.09, 7.826, 19.099], [8.406, 7.748, 23.051], [10.083, 2.748, 18.914], [10.15, 3.788, 23.43], [1.166, 9.156, 19.356], [3.065, 0.925, 17.698], [1.4, 7.75, 23.053], [3.216, 4.722, 19.839], [10.151, 6.597, 23.481], [10.154, 10.41, 21.954], [10.154, 1.345, 23.481], [1.402, 6.277, 21.665], [5.042, 9.637, 19.248], [9.322, 0.824, 16.704], [4.192, 9.558, 17.544], [5.93, 6.068, 18.048], [3.154, 3.791, 23.431], [1.403, 2.496, 23.058], [1.058, 3.016, 14.198], [2.806, 2.282, 19.341], [4.174, 3.597, 15.141], [1.097, 7.996, 17.608], [6.088, 2.06, 16.091], [10.207, 7.965, 13.354], [2.957, 8.502, 15.782], [8.391, 6.197, 14.144], [9.406, 7.463, 16.271], [3.01, 8.927, 11.334], [7.271, 6.28, 11.801], [4.147, 6.48, 17.372], [0.886, 5.858, 13.493], [0.323, 4.099, 12.465], [10.321, 2.91, 16.232], [8.666, 0.934, 18.713], [4.986, 4.09, 17.702]]}, "run_times": ["melt and quench of 2 cells with the learned potential PET-MAD, 64 runs (161 atoms): 2,335 to 5,266 s each on 4 vCPUs (AMD EPYC, Intel Xeon).", "r²SCAN relaxation, 128 runs (161 atoms): 110 to 1,275 s each on 16 vCPUs (AMD EPYC, Intel Xeon).", "HSE06 single point, 4 runs (161 atoms): 382 to 676 s each on 16 vCPUs (AMD EPYC)."]}